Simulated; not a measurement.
{"property": "core-level binding energies and their shifts (XPS)", "surface": "Si₀.₅Ge₀.₅(100)-(2×1), with one H on each dimer atom", "species": "What this step leaves on the surface.", "step": "Ligand exchange on a hydrogen-ended face, on Si₀.₅Ge₀.₅(100)-(2×1), with one H on each dimer atom: WF₆ binds at Si–H and loses F as HF", "equation": "Si–H* + WF₆ → Si–WF₅* + HF", "notation": "A star marks what is bound to the surface.", "molecules": ["WF₆, tungsten hexafluoride", "HF, hydrogen fluoride"], "structure_from": "r²SCAN+rVV10 in our DFT code relaxed it, after a search with a learned potential. In that functional the step's energy is +1.02 eV, where a negative one is downhill. That doesn't show that the step occurs, and the product may have lower forms.", "series": ["Core levels after a step on several surfaces: WF₆ binds at X–H and loses F as HF, changing the surface"], "slab": "The slab was cut from the bulk crystal, with 7 atomic layers and an H-capped back. The lowest 2 layers and their H are held. Here its cell has 28 Si, 28 Ge, 23 H, W and 5 F in all, on 1.22 nm², which makes 0.82 of the added species per nm². The alloy is one random arrangement, with each layer half Ge and every dimer Si–Ge, whereas Ge gathers at a real face.", "definition": "A binding energy is the energy that takes one electron out of that atom's core shell, with the other electrons relaxed and the nuclei held, as in the main line of an X-ray photoelectron spectrum (XPS). It counts from the clean face's vacuum level, with the substrate's own lines held where they are on the clean face, as spectra are aligned in practice. A measured spectrum counts from the sample's Fermi level, and so lies several eV lower, so it's the distances between the lines here, the substrate's included, that compare with one. A shift is this line less the other, so that a positive one is a higher binding energy. Its initial-state part is the change in the depth of the shell's Kohn–Sham level without a hole, and its final-state part is the rest, which is negative where the hole is better screened. Satellites, multiplets and vibrations are left out.", "method": "Plane-wave PAW DFT in VASP 6.6.1, in r²SCAN, HSE06 and PBEsol, all on that one structure, with a cutoff of 450 eV, real-space projectors, Gaussian smearing of 0.05 eV, a shifted 2×2 mesh, and the Coulomb kernel cut off across the vacuum. The PAW files are Si_GW, Ge_d, H, W_sv_GW and F. Each energy is the difference of two self-consistent total energies, with and without the hole (ΔSCF). The hole is spherical and has no spin, and the rest of the core is frozen. The runs have no spin. The electron leaves the slab. Our own classical correction turns the thin slab, with a hole in every cell, into a thick solid with one hole. It treats the hole as a charge in a layered dielectric (after Komsa and Pasquarello, Phys. Rev. Lett. 110, 095505, 2013), whose permittivity is the slab's own answer to a field in r²SCAN. With a hole the bands' fillings are held, with few or no empty bands, so VASP's warnings of too few bands and of their order are expected. The energy is minimised until a step gains under 3 meV, or for at most 16 steps (twice, if those still gain over 30), in PBEsol from the ground state's orbitals, and then in each other functional from the last one's. That aims at the state which grows out of the ground state, though where the hole pulls an empty level down, electrons can drift into it. Ge's 3d shell is in the valence, so a hole in its 3p shell stands in for one in 3d. HSE06 took one point of that mesh, plus r²SCAN's change from there to the whole mesh. Charges are Bader's, from critic2, and count the hole's own. They're only a rough guide to a shift, since a hole makes its atom's basin swell, and the border between two atoms of one element moves easily. So a species' gain of Bader electrons overstates what the hole draws from the slab, most of all where its atom is bonded to the surface. A bond here is a distance within about 0.4 Å of the sum of two covalent radii.", "scale": "The calculation gives only differences, so each functional is made to match one measured line of each element, which no shift depends on: W 4f7/2 at 31.4 eV from the Fermi level in tungsten (as given by the X-Ray Data Booklet), with HSE06 made to match r²SCAN on a smaller cell of it; F 1s at 694.31 eV in HF gas (as given by Beach, 1985); Si 2p3/2 at 107.1 eV in SiH4 gas (our estimate from the 107.3 eV that Ozaki et al., 2016 give for Si 2p, which we take for the doublet's centre); Ge 3d5/2 at 36.85 eV in GeH4 gas (our estimate from the unresolved doublet's 36.9 eV in Perry and Jolly, 1973, on a later calibration).", "known_errors": "Our lab check was on bare and ended faces of Si, Ge, diamond and SiC, small organic molecules on Si and Ge, and bare III–V faces. r²SCAN missed 31 measured shifts between two lines of one element in one sample by 0.12 eV on average, or 25% of their mean size (HSE06 by 0.12 eV and PBEsol by 0.14 eV), and by 0.6 at most, and had the right sign in 24 of the 25 of 0.2 eV or more. It missed 6 distances between lines of unlike elements by 0.17 eV on average, or 0.06% (HSE06 by 0.16 eV and PBEsol by 0.24 eV), and by 0.3 at most. In a change of those from one species or surface to another it missed by 0.23 eV, or 25% of the changes' mean size. That met our own marks. It had no case like this one, with such a species on this sort of substrate, so these values' errors may be larger. A transition metal's own line in a compound is less sure: r²SCAN missed 6 measured shifts of Ti, Cr, Fe and Co between gases by 0.45 eV on average, or 18% (HSE06 by 0.30 eV). The scale of W is set in a metallic crystal, and carries over to other materials less well. On such scales r²SCAN's binding energies of gases were off from measurements by -0.1 to +0.1 eV for Sn, -1.2 to -0.3 eV for Ti, -1.1 to -0.3 eV for Cr, +0.3 to +0.4 eV for Fe and +0.2 to +0.9 eV for Co (at most 0.3%), and no other element was tested. A distance between such a line and another element's has that error too, and shifts between like compounds should be surer. On the molecules by which we chose the PAW files, r²SCAN's shifts differed on average from those of all-electron PySCF, whose whole core relaxes, by 0.07 eV for W (1%; 4 molecules; 0.03 eV in the final-state part alone), 0.03 eV for F (3%; 8 molecules; 0.01 eV in the final-state part alone), 0.18 eV for Si (7%; 6 molecules; 0.11 eV in the final-state part alone) and 0.04 eV for Ge (1%; 5 molecules; 0.10 eV in the final-state part alone). In tests on a few insulators and semiconductors, a line moved by 0.03 eV on average and 0.16 at most with the holes twice as far apart, at the same coverage (21 holes, in PBEsol); by 0.03 eV on average and 0.10 at most with a thicker slab (9 holes, in PBEsol); by 0.01 eV on average and 0.08 at most with a finer k-mesh (15 holes, in PBEsol); by 0.03 eV on average and 0.13 at most with a cutoff of 600 eV and exact projectors (9 holes, in r²SCAN). Between our thin slabs of one compound, the distance of the substrate's own lines from each other varies by up to about 0.4 eV (0.7 in SrTiO₃). No shift of a surface species from a free molecule was checked against measurements, and such a one also has the error of the face's vacuum level. The lines are for this coverage, and include the field of the species in the other cells. In three PBEsol tests outside metals, a quarter of the coverage moved a line by 0.14 to 0.37 eV, or 14 to 27% of the species' change to the vacuum level. A line also depends on its structure: bonds 0.02 Å shorter moved one molecule's Hf 4f by 0.22 eV.", "substrate": {"about": "Its own lines are of a hole on one atom near the clean slab's middle, which is only 4 Å under its outermost atoms, moved by their initial-state shifts to the mean of that element's atoms there.", "binding_energy_eV": {"Si 2p3/2": {"r²SCAN": 103.95, "HSE06": 104.0, "PBEsol": 104.08}, "Ge 3d5/2": {"r²SCAN": 33.63, "HSE06": 33.68, "PBEsol": 33.69}}, "standard_deviation_of_those_atoms'_levels_in_r²SCAN_eV": {"Si": 0.18, "Ge": 0.12}, "electronic_permittivity_in_the_slab's_middle_in_r²SCAN": 12.8, "change_of_the_vacuum_level_from_the_clean_face's_in_r²SCAN_eV": 0.44}, "lines": [{"line": "W 4f7/2", "atom": "W1", "which_is": "W in F5W, bonded to 5 F, and to Si of the surface", "atoms_like_it_with_itself": 1, "bond_lengths_ang": {"F": [1.85, 1.86, 1.86, 1.86, 1.89], "surface Si": [2.55]}, "height_over_the_clean_face's_outermost_heavy_atom_ang": 2.1, "doubt": "Its energy was slow to settle, probably as electrons drifted into a level that the hole pulls down. So every functional's value may include some or all of that transfer, and a measured line may be split, or lie higher. ", "binding_energy_eV": {"r²SCAN": 39.94, "HSE06": 40.34, "PBEsol": 39.52}, "shifts": [{"from": "free WF6's W bonded to 6 F", "eV": {"r²SCAN": -5.93, "HSE06": -6.1, "PBEsol": -5.67}, "initial-state_part_in_r²SCAN_eV": -2.07, "final-state_part_in_r²SCAN_eV": -3.86}], "in_r²SCAN": {"bader_charge_without_and_with_the_hole_e": [2.65, 2.33], "species'_gain_of_bader_electrons_with_the_hole": 0.96, "correction_for_the_hole's_images_already_included_eV": 2.24}}, {"line": "F 1s", "atom": "F2", "which_is": "F in F5W, bonded to W", "atoms_like_it_with_itself": 5, "bond_lengths_ang": {"W": [1.86]}, "height_over_the_clean_face's_outermost_heavy_atom_ang": 2.1, "doubt": "Its energy was slow to settle, probably as electrons drifted into a level that the hole pulls down. So every functional's value may include some or all of that transfer, and a measured line may be split, or lie higher. ", "binding_energy_eV": {"r²SCAN": 689.71, "HSE06": 689.7, "PBEsol": 689.71}, "shifts": [{"from": "free WF6's F bonded to W", "eV": {"r²SCAN": -3.68, "HSE06": -3.76, "PBEsol": -3.63}, "initial-state_part_in_r²SCAN_eV": -1.24, "final-state_part_in_r²SCAN_eV": -2.44}], "in_r²SCAN": {"bader_charge_without_and_with_the_hole_e": [-0.61, 0.03], "species'_gain_of_bader_electrons_with_the_hole": 0.5, "range_of_the_like_atoms'_initial-state_shifts_from_this_one_eV": [-0.16, 0.24], "correction_for_the_hole's_images_already_included_eV": 2.5}}, {"line": "Si 2p3/2", "atom": "Si3", "which_is": "surface Si bonded to 3 Ge, and to W of the species", "atoms_like_it_with_itself": 1, "bond_lengths_ang": {"Ge": [2.38, 2.41, 2.44], "species W": [2.55]}, "height_over_the_clean_face's_outermost_heavy_atom_ang": -0.1, "binding_energy_eV": {"r²SCAN": 104.05, "HSE06": 104.19, "PBEsol": 104.15}, "shifts": [{"from": "the substrate's own line", "eV": {"r²SCAN": 0.09, "HSE06": 0.19, "PBEsol": 0.07}, "initial-state_part_in_r²SCAN_eV": 0.07, "final-state_part_in_r²SCAN_eV": 0.02}], "in_r²SCAN": {"bader_charge_without_and_with_the_hole_e": [0.38, -0.54], "correction_for_the_hole's_images_already_included_eV": 2.35}}], "agreement_of_the_functionals": {"shifts_whose_sign_they_agree_on": 2, "shifts_whose_sign_they_disagree_on": 0, "other_shifts_within_0.1_eV_of_zero_in_one_or_more": 1, "their_mean_span": "0.23 eV, or 7% of the shifts' mean size"}, "clean_face's_top_atoms'_binding_energies_in_r²SCAN_eV": ["Si bonded to H and 3 Ge, 0.0 Å deep: 104.17", "Si bonded to H, Si and 2 Ge, 0.1 Å deep: 104.14", "Si bonded to H, 2 Si and Ge, 0.1 Å deep: 104.13", "Si bonded to Si and 3 Ge, 1.3 Å deep: 103.95"], "structure": {"about": "In Å, with z along the outward normal. The atoms with lines are numbered, and the rest of the species and the slab's nearest atoms follow.", "cell_ang": [[11.067, 0.0, 0.0], [0.0, 11.067, 0.0], [0.0, 0.0, 23.0]], "atoms": ["W1 0.00 0.00 0.00", "F2 1.83 0.33 0.03", "Si3 -1.10 0.66 -2.21", "F -0.05 1.81 0.38", "F 0.46 -1.33 -1.26", "F -1.71 0.07 0.72", "F 0.09 -1.49 1.11", "Ge -1.95 -1.18 -3.44", "Ge 0.81 1.60 -3.34", "Ge -2.79 2.41 -2.13", "H 2.41 -2.96 -0.62", "H 2.20 3.12 -0.69", "Ge 2.78 -3.25 -2.07", "H -3.34 -2.42 -0.65", "H -3.18 2.74 -0.69", "H -5.83 0.09 -0.73", "Ge 1.78 3.48 -2.11", "Si -3.31 0.14 -4.90", "Ge -0.53 2.93 -4.89", "Si 0.97 -4.12 -3.40"]}, "run_times": ["the ground state of a slab in VASP, in PBEsol and then r²SCAN, with its answer to a field (85 atoms): 1,926 s on 16 vCPUs (AMD EPYC).", "the ground state of a slab in VASP, in PBEsol and then r²SCAN and then HSE06 (85 atoms): 1,569 s on 16 vCPUs (AMD EPYC).", "a core hole of a slab in VASP, in PBEsol and then r²SCAN, 3 runs (85 atoms): 760 to 879 s each on 16 vCPUs (Intel Xeon).", "a core hole of a slab in VASP, in PBEsol and then r²SCAN and then HSE06, 3 runs (85 atoms): 1,039 to 1,429 s each on 16 vCPUs (AMD EPYC, Intel Xeon)."]}